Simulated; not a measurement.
{"formula": "C8H9F8N4NiP", "space_group": "P4/nmm", "property": "magnetic ordering temperature, exchange couplings and magnons", "method": {"name": "r²SCAN+rVV10 fit to collinear orders' energies, with a classical Monte Carlo", "program": "The DFT code and UppASD 6.0.2", "known_error": "On insulators in our tests, it came within a quarter of the measured ordering temperature for 8 of 17, and was mostly too high."}, "notes": ["The couplings are from the energies of collinear orders, with the relaxed crystal held. 10 runs were made, in cells of up to 124 atoms. The k-meshes have 8 to 16 points.", "The magnons are from linear spin-wave theory without anisotropy.", "The Curie–Weiss temperature is much rougher than an ordering temperature, and can have the wrong sign where couplings compete.", "A coupling's neighbours are the number of such pairs that an atom of its first site has, on average.", "With the same couplings, quantum spins S would have mean-field and Curie–Weiss temperatures (S + 1)/S times as large as these classical ones.", "For Cr, Mn, Fe and Ni, r²SCAN's couplings are about 1.2 to 2.2 times too strong (judging by Alaei et al., arXiv:2504.15764). Classical spins order too low, which partly hides that in the temperature.", "The remaining notes are on the crystal's structure and ground state.", "Without a U, the gap in r²SCAN+rVV10 of a compound with moments on an open d shell can be several times too narrow.", "r²SCAN+rVV10 can choose the wrong magnetic order, or give one to a crystal that really has none."], "values": {"neel_temperature_K": 26, "mean_field_temperature_K": 40, "curie_weiss_temperature_K": -40, "model_keeps_the_order": true, "magnon_bandwidth_meV": 10, "fastest_magnon_speed_km_per_s": 7.9, "slowest_magnon_speed_km_per_s": 4.5, "mean_spins_with_what_they_induce_μB": {"Ni": 2.0}, "chief_couplings": [{"pair": "Ni–Ni", "distance_Å": 6.3, "neighbours": 2, "spins": "opposed", "J_meV": -3.34}, {"pair": "Ni–Ni", "distance_Å": 6.89, "neighbours": 4, "spins": "opposed", "J_meV": -0.91}]}, "structure": {"origin_choice": 2, "cell": {"a": 9.747, "c": 6.296}, "sites": [["Ni", "2a", 0.75, 0.25, 0], ["C", "16k", 0.0246, 0.5756, 0.1723], ["P", "2c", 0.25, 0.25, 0.4012], ["N", "8g", 0.1005, 0.8995, 0], ["H", "2b", 0.75, 0.25, 0.5], ["H", "16k", 0.0442, 0.6357, 0.3131], ["F", "2c", 0.25, 0.25, 0.1462], ["F", "2c", 0.25, 0.25, 0.6578], ["F", "4f", 0.75, 0.25, 0.3216], ["F", "8i", 0.25, 0.0832, 0.4023]], "relaxed_in": "r²SCAN+rVV10", "starting_structure": "a measured one from the Crystallography Open Database"}, "ground_state": {"method": "r²SCAN+rVV10", "program": "dft", "energy_above_hull_meV_per_atom": 182, "magnetic_order": "antiferromagnetic"}, "notes_on_the_results": {"notes": ["They are fitted to E = −Σ J e·e over pairs of unit vectors, so a positive J favours parallel spins. There are 3 couplings, out to 9.3 Å, which take in those of longer bonds. Of the couplings, 1 is too small to tell from none, and taken as none. The fit misses the energies by 0.00 meV per spin, where those energies span 10 meV per spin.", "All of one atom's couplings add up to: Ni +10.3 meV. In such a sum each counts as positive where it favours this order. In the model, parallel spins lie 10 meV per spin above this order, with the structure held.", "In the model this order is stable against every small turn, so no spiral, canting or other order lies lower."]}, "run_times": {"this_property": ["r²SCAN+rVV10 single point, 10 runs (spin-polarised): from 11 s (62 atoms, 16 k-points) to 29 s (124 atoms, 8 k-points) on 16 vCPUs (AMD EPYC), summing to 3.9 min.", "UppASD, classical Heisenberg Monte Carlo temperature scan with the model's ground state and spin waves (4 spins and 12 couplings per cell, supercells of some thousands of spins): 25 s on 16 vCPUs (AMD EPYC).", "Together these used 69 vCPU-minutes."]}}